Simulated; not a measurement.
{"formula": "Pb2Cu10O4(SeO3)4Cl7", "space_group": "Cm", "property": "Bader charges", "method": {"name": "r²SCAN+U+rVV10 (U = 3 eV on Cu), with Bader's analysis of the density", "program": "our DFT code", "known_error": "In our tests on over 100 crystals, our DFT code's and VASP's mean charges of an element differed by 0.01 e in the median, and by about 0.3 e at most, in perchlorates, where our DFT code's match a calculation with all the electrons."}, "notes": ["Sites are numbered by element in the order of the structure's list, and are given only where an element's atoms differ by 0.05 e or more.", "A Bader charge is not an oxidation state: in a salt it's usually smaller, and in an alloy it also counts how the atoms share the space.", "Our own script averages the atoms' charges, and gives any maximum of the density on a bond between two like atoms of a non-metal or metalloid to those atoms.", "The values leave out spin–orbit coupling.", "The remaining notes are on the crystal's structure and ground state.", "In our tests on ten oxides and oxychlorides of divalent Cu, the gap in r²SCAN with a U missed measured ones by 0.4 eV on average, and was from 1.0 too narrow to 0.4 too wide.", "r²SCAN+U+rVV10 can choose the wrong magnetic order, or give one to a crystal that really has none.", "Where Cu is beyond divalent, the gap and the moments can be false: r²SCAN with a U gave both to LaCuO₃, whose films are paramagnetic metals (Wang et al., arXiv:2504.07369, 2025)."], "caution": "The crystal's structure or ground state is in some doubt; see the notes after the results.", "structure": {"cell": {"a": 18.393, "b": 6.128, "c": 12.702, "beta": 110}, "sites": [["Pb", "2a", 0, 0, 0], ["Pb", "2a", 0.4499, 0, 0.6807], ["Cu", "2a", 0.1506, 0, 0.8787], ["Cu", "2a", 0.2976, 0, 0.8007], ["Cu", "2a", 0.6229, 0, 0.4781], ["Cu", "2a", 0.7237, 0, 0.8385], ["Cu", "2a", 0.7247, 0, 0.3397], ["Cu", "2a", 0.8257, 0, 0.1994], ["Cu", "4b", 0.1761, 0.2398, 0.1149], ["Cu", "4b", 0.2736, 0.2455, 0.5701], ["Se", "2a", 0.1234, 0, 0.6057], ["Se", "2a", 0.3257, 0, 0.0727], ["Se", "2a", 0.542, 0, 0.1824], ["Se", "2a", 0.9063, 0, 0.4973], ["Cl", "2a", 0.0212, 0, 0.7741], ["Cl", "2a", 0.2202, 0, 0.3213], ["Cl", "2a", 0.4273, 0, 0.9043], ["Cl", "2a", 0.5018, 0, 0.4743], ["Cl", "2a", 0.6292, 0, 0.8965], ["Cl", "2a", 0.8181, 0, 0.7797], ["Cl", "2a", 0.9474, 0, 0.2059], ["O", "2a", 0.133, 0, 0.0174], ["O", "2a", 0.1817, 0, 0.7451], ["O", "2a", 0.2668, 0, 0.933], ["O", "2a", 0.3161, 0, 0.6624], ["O", "2a", 0.6115, 0, 0.3105], ["O", "2a", 0.7194, 0, 0.1903], ["O", "2a", 0.7298, 0, 0.4894], ["O", "2a", 0.8377, 0, 0.369], ["O", "4b", 0.071, 0.2862, 0.1193], ["O", "4b", 0.1641, 0.2134, 0.5624], ["O", "4b", 0.2851, 0.2146, 0.1148], ["O", "4b", 0.377, 0.2852, 0.5599]], "relaxed_in": "r²SCAN+U+rVV10 (U = 3 eV on Cu)", "starting_structure": "a measured one from the Crystallography Open Database"}, "values": {"mean_charges_e": {"Pb": 1.43, "Cu": 1.15, "Se": 2.1, "Cl": -0.67, "O": -1.13}, "charges_of_unlike_sites_e": {"Cu1": 1.17, "Cu2": 1.17, "Cu3": 1.23, "Cu4": 0.55, "Cu5": 1.24, "Cu6": 1.23, "Cu7": 1.23, "Cu8": 1.22, "Cl1": -0.65, "Cl2": -0.75, "Cl3": -0.65, "Cl4": -0.65, "Cl5": -0.65, "Cl6": -0.65, "Cl7": -0.66}, "mean_basin_volumes_Å3": {"Pb": 24.7, "Cu": 11.6, "Se": 16.8, "Cl": 31.0, "O": 13.3}}, "ground_state": {"method": "r²SCAN+U+rVV10", "program": "our DFT code", "energy_above_hull_meV_per_atom": 18, "magnetic_order": "ferrimagnetic", "kind_of_order_is_decided_in_this_method": false}, "notes_on_the_results": {"notes": ["The remaining notes are on the crystal's structure and ground state.", "The crystal's relaxation began in space group C2/m with 39 atoms in the primitive cell, and didn't keep that symmetry.", "The magnetic order is undecided, since the lowest states are too close to rank with confidence.", "The gap depends on the order: in r²SCAN+U+rVV10 and on the same k-points, another state, with opposed spins and no net moment, has a gap that is 0.05 eV wider."]}, "run_times": {"this_property": ["Our DFT code, r²SCAN+U+rVV10 single point with Bader charges (39 atoms, 72 k-points, spin-polarised): 5.1 min on 16 vCPUs (AMD EPYC)."]}}